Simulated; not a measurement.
{"formula": "Rb8OBr3Cl3", "space_group": "R-3m", "property": "Bader charges", "method": {"name": "r²SCAN+rVV10, with Bader's analysis of the density", "program": "our DFT code", "known_error": "In our tests on over 100 crystals, our DFT code's and VASP's mean charges of an element differed by 0.01 e in the median, and by about 0.3 e at most, in perchlorates, where our DFT code's match a calculation with all the electrons."}, "notes": ["A Bader charge is not an oxidation state: in a salt it's usually smaller, and in an alloy it also counts how the atoms share the space.", "Our own script averages the atoms' charges, and gives any maximum of the density on a bond between two like atoms of a non-metal or metalloid to those atoms.", "The remaining notes are on the crystal's structure and ground state.", "The gap in r²SCAN+rVV10 is typically 20 to 30% too narrow, by our tests."], "values": {"mean_charges_e": {"Rb": 0.82, "O": -1.5, "Br": -0.84, "Cl": -0.86}, "mean_basin_volumes_Å3": {"Rb": 29.1, "O": 22.1, "Br": 47.3, "Cl": 39.9}}, "structure": {"cell": {"a": 9.295, "c": 23.417}, "sites": [["Rb", "6c", 0, 0, 0.2543], ["Rb", "18h", 0.1408, 0.8592, 0.0668], ["O", "3a", 0, 0, 0], ["Br", "9d", 0.5, 0, 0.5], ["Cl", "9e", 0.5, 0, 0]], "relaxed_in": "r²SCAN+rVV10", "starting_structure": "a calculated one from the Alexandria database"}, "ground_state": {"method": "r²SCAN+rVV10", "program": "our DFT code", "energy_above_hull_meV_per_atom": 27, "magnetic_order": "none"}, "notes_on_the_results": {"notes": ["The basins leave out 12% of the cell, where the density is under 0.001 electrons per bohr³."]}, "run_times": {"this_property": ["Our DFT code, r²SCAN+rVV10 single point with Bader charges (15 atoms, 4×4×4 k-mesh): 52 s on 4 vCPUs (Intel Xeon)."]}}